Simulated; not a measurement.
{"formula": "Tl3Sr2US6", "space_group": "C2/m", "property": "effective masses", "method": {"name": "r²SCAN+rVV10 without spin–orbit coupling or phonons, as the bare bands' conductivity masses, averaged over each edge's carriers at 300 K", "program": "The DFT code and BoltzTraP2 26.3.1"}, "notes": ["A carrier's mass is the harmonic mean over directions.", "The distance to the next band is the least at one k-point, among the states within 0.1 eV of the edge.", "The moments are held in their order, which a real crystal may have lost at 300 K. Another order, even of nearly the same energy, can halve or double a heavy mass.", "Values are capped at 50 mₑ. A heavier mass is only rough, and the interpolation's noise can make it far too light.", "In reality an actinide's 5f bands are much changed by spin–orbit coupling and by correlation, which are left out, so the figures for any edge that is made of them are only a rough guide.", "The remaining notes are on the crystal's structure and ground state.", "A partly filled 5f shell has several states in r²SCAN, and a calculation can end in one that is up to 0.1 eV per atom above the lowest, with another gap and another ranking of the magnetic orders.", "The ground state's moments on uranium are the spins alone, without the orbital moments that spin–orbit coupling brings. The real moments on uranium, and their order, may be quite different, or they may vanish.", "r²SCAN puts the filled 5f levels of uranium too high and the empty ones too low, so the real gap may be much wider than r²SCAN's.", "With spin–orbit coupling a gap in r²SCAN+rVV10 is usually too narrow, so it needn't be nearer the real one than the gap without.", "r²SCAN+rVV10 can choose the wrong magnetic order, or give one to a crystal that really has none."], "caution": "Some of these results are doubtful; see the notes after them.", "structure": {"cell": {"a": 7.284, "b": 12.533, "c": 7.678, "beta": 107.97}, "sites": [["Tl", "2a", 0, 0, 0], ["Tl", "4g", 0, 0.331, 0], ["Sr", "4h", 0, 0.1659, 0.5], ["U", "2d", 0, 0.5, 0.5], ["S", "4i", 0.2738, 0, 0.7157], ["S", "8j", 0.2168, 0.3516, 0.7041]], "relaxed_in": "r²SCAN+rVV10", "starting_structure": "a calculated one from the Alexandria database"}, "values": {"electron_mass_mₑ": 5.2, "electron_masses_by_direction_mₑ": {"along a": 1.9, "along b": 23, "normal to the ab plane": "over 50"}, "electron_density_of_states_mass_mₑ": 8.5, "effective_density_of_conduction_states_at_300_K_per_cm3": 6.2e+20, "distance_to_the_next_conduction_band_of_its_spin_eV": 0.0, "hole_mass_mₑ": "over 50", "hole_masses_by_direction_mₑ": {"along b": "over 50", "along a": "over 50", "normal to the ab plane": "over 50"}, "hole_density_of_states_mass_mₑ": 21, "effective_density_of_valence_states_at_300_K_per_cm3": 2.4e+21, "distance_to_the_next_valence_band_of_its_spin_eV": 0.21}, "ground_state": {"method": "r²SCAN+rVV10", "program": "dft", "energy_above_hull_meV_per_atom": 0, "magnetic_order": "antiferromagnetic"}, "notes_on_the_results": {"notes": ["Electrons: 1.91 mₑ along a, 22.9 along b and 260 normal to the ab plane, with a harmonic mean of 5.25. Their density-of-states mass, with all bands and valleys, is 8.51 mₑ. At the edge's own wavevector, the next band of its spin lies 0.08 eV higher. Among the states within 0.1 eV of the edge, that vertical distance falls to zero.", "Holes: 930 mₑ along b, 1500 along a and 34000 normal to the ab plane, with a harmonic mean of 1700. Their density-of-states mass, with all bands and valleys, is 20.8 mₑ. At the edge's own wavevector, the next band of its spin lies 0.21 eV lower. Among the states within 0.1 eV of the edge, that vertical distance is no smaller.", "HSE06 puts a band edge in another valley, so the masses may differ from these.", "The magnetic cell is twice as large as the crystal's primitive cell. That folds the bands, so the next band can be the same one, brought from another wavevector."], "on_the_method": {"known_error": "We have no test on magnets or on bands as narrow as its electrons' and holes', whose masses depend strongly on the functional, and whose real carriers often hop as small polarons."}}, "run_times": {"this_property": ["r²SCAN+rVV10 single point with band energies, 4 runs (24 atoms, 60 k-points, spin-polarised): from 72 s (bands at 34 k-points) to 2.4 min (bands at 320 k-points) on 16 vCPUs, summing to 7.2 min.", "BoltzTraP2, band interpolation and Boltzmann transport (24 atoms, 22 bands, 214 irreducible k-points): 6 s on 4 vCPUs (AMD EPYC).", "Together these used 1.9 vCPU-hours."]}}